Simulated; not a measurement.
{"step": "MoCl5* + SiH3* → MoCl4* + SiH3Cl*", "face": "Mo₃Si(110)", "about": "Part of a network of reactions for the thermal atomic layer deposition of Mo3Si on itself. The slab was cut from the crystal at rev-vdW-DF2's lattice (a = 4.891 Å), and is 6.7 Å thick, with its lowest 44% of atoms held and Si outermost. In rev-vdW-DF2 it had the lowest surface energy of 15 endings of 5 low-index faces that aren't polar, each in its smallest cell, at chemical potentials midway between those of the film's equilibria with its two neighbouring solids. In rev-vdW-DF2's tests of this slab with Cl, CO and an adatom, a finer k-mesh than the energies' moved an energy of adsorption by up to 0.008 eV (0.5%), a wider cell (where the site was the same) by 0.005 eV (0.3%), and more held layers by 0.05 eV (3.1%), where the percentages are of those energies' mean size.", "method": "Plane-wave PAW DFT in our DFT code. rev-vdW-DF2 made the structures and vibrations, from starts that learned potentials proposed, and r²SCAN+rVV10, optB88-vdW and RPBE are single points on those structures. optB88-vdW is close kin to rev-vdW-DF2, so their agreement shows little, and RPBE has no dispersion, so it binds large fragments too weakly. A star marks what is adsorbed. Each fragment is alone in its cell on a clean face, where a film that grows is crowded and rough. Energies are electronic, with no zero-point energy unless they say so. The slab is Mo48Si24, with its lowest 32 atoms held, in a cell of 1.35 nm² by 25 Å, with a dipole correction. Its k-mesh is 2×2 shifted for structures and 3×3 shifted for energies, which are extrapolated from a Gaussian smearing of 0.2 eV. Each energy had a search for lower electronic states. rev-vdW-DF2's also tested for a magnet, and the other methods have spin only where it found one. Wavenumbers are with the slab held still, so by the reduced mass the stretch of a bond to one of its atoms is too low, by up to about half where that atom is much the lighter. Reactants and products are each at their lowest found, and apart, from runs that aren't among those timed here. For a metal complex that any cycle doses, a whole silane, H2, O2, O3 and N2O, that is only among the forms in which it lands from the gas. Atoms count as bonded within 1.22 times the sum of their covalent radii plus 0.1 Å, and hollows of different stacking aren't told apart.", "search": "The learned potential PET-MAD began 18 scans and 40 guesses with the bonds half made, and refined the lowest, which it also tried at 24 other places. Another learned potential climbed from 32 copies of the lowest tops. DFT tried 4 of the lowest paths, and a lower one may exist. Moves between sites and conformers are taken to be faster than the step. One calculator jumped between all these structures, which is the likely cause of any warning on its trajectory's energy.", "known_errors": ["Against 15 barriers of small molecules on Ru, Rh, Ir and NiAl, derived from measurements (three are those of functionals that match molecular beams, one of them RPBE), the mean absolute error was 0.41 eV (46% of the mean size) in rev-vdW-DF2, 0.50 (55%) in r²SCAN+rVV10, 0.35 (39%) in optB88-vdW and 0.16 (18%) in RPBE. On average rev-vdW-DF2 put the 7 from the gas 0.56 eV (77%) too low, the 5 splittings on the surface 0.29 eV (31%) too low and the 3 recombinations 0.28 eV (22%) too high. In rev-vdW-DF2, 29 differences between them of over 0.2 eV (0.87 on average) were 58% off, and 86% had the right sign. So rev-vdW-DF2 missed our pass mark (0.2 eV and 25%, with differences under 50% off and 85% right in sign). RPBE met it. Trends between faces are barely tested. No measured case had a halogen, a precursor or a large ligand, or was on Mo or a silicide.", "In all 26 whole reactions that were checked against tabulated enthalpies (of metal halides, carbonyls and RuO₄), all four methods put the way from the gaseous precursor to the film too far uphill, by a mean 1.6 to 1.9 eV a molecule (47% to 57% of the mean size). Their spread doesn't show this error, and how it's shared among the steps is unknown.", "A random 162 steps were searched again on PET-MAD alone, about three times as hard and from another seed. In rev-vdW-DF2 its top was over 0.1 eV lower (about 14% of a typical barrier) in 24, and that much higher in 11. Only 10 of the lower ones were converged saddles that lead to the products, and those were at most 0.5 eV lower.", "As a test of the program alone, VASP made r²SCAN+rVV10 single points on the same structures for 1099 steps of smaller fragments without spin. Its barriers differed from our DFT code's by a mean 0.004 eV (0.6% of their mean size), and by at most 0.03."], "outcome": "The top is a saddle that was converged on DFT's forces, with a negative curvature along its mode. DFT relaxations from its two sides gave the structures before and after it. Those could stop at 0.05 eV/Å, so either may be a shelf and no true minimum.", "top_above_the_reactants_eV": {"rev-vdW-DF2": 0.88, "r²SCAN+rVV10": 1.22, "optB88-vdW": 0.82, "RPBE": 1.21, "range": "0.40 eV, 39% of their mean size (0.40 eV without RPBE)"}, "reaction_energy_eV": {"rev-vdW-DF2": -0.51, "r²SCAN+rVV10": -0.3, "optB88-vdW": -0.58, "RPBE": -0.54, "range": "0.28 eV, 58% of their mean size (0.28 eV without RPBE)", "signs": "agree"}, "rates": {"about": "By transition-state theory, at kT/h over the highest in free energy of the top and the two sides, with no tunnelling, diffusion or count of equivalent paths. Where two fragments meet, a constant is per site, and is to be multiplied by both coverages. The adsorbate's atoms vibrate harmonically on a rigid slab, with imaginary modes and those under 50 cm⁻¹ raised to that, which understates the entropy of what is loosely bound.", "°C": [200, 300, 400], "forward": {"rev-vdW-DF2_zero_point_change_to_the_top_eV": 0.03, "rev-vdW-DF2_prefactor_over_the_top_at_300_°C_per_s": "3.1e+12", "log10_rate_constant_per_s": {"rev-vdW-DF2": [2.7, 4.5, 5.7], "r²SCAN+rVV10": [-0.9, 1.5, 3.1], "optB88-vdW": [3.4, 5.0, 6.1], "RPBE": [-0.7, 1.6, 3.2], "range": [4.3, 3.5, 3.0], "range_without_RPBE": [4.3, 3.5, 3.0]}}, "backward": {"rev-vdW-DF2_zero_point_change_to_the_top_eV": 0.01, "rev-vdW-DF2_prefactor_over_the_top_at_300_°C_per_s": "2.8e+12", "log10_rate_constant_per_s": {"rev-vdW-DF2": [-2.5, 0.2, 2.0], "r²SCAN+rVV10": [-3.9, -1.0, 1.0], "optB88-vdW": [-2.6, 0.1, 1.9], "RPBE": [-6.2, -2.9, -0.6], "range": [3.7, 3.1, 2.6], "range_without_RPBE": [1.4, 1.2, 1.0]}}}, "in_rev-vdW-DF2": {"apart": {"MoCl5*": "Mo to 2 Mo and 2 Si; Cl to 1 Mo (×2); Cl to 1 Si (×2)", "SiH3*": "Si to 2 Mo and 2 Si; H to 1 Mo (×2)", "MoCl4*": "Mo to 3 Mo and 1 Si; Cl to 1 Si (×2); Cl to 1 Mo (×2)", "SiH3Cl*": "Si to 2 Mo and 2 Si; H to 1 Mo (×2)"}, "along_the_path": {"before": {"eV_against_the_top_on_the_structures_mesh": -0.18, "parting_Mo1–Cl6_Å": 2.62, "forming_Cl6–Si7_Å": 3.07, "bonded": "Mo to 2 Mo and 2 Si; Cl to 1 Si; Cl to 1 Mo (×2); Cl to 1 Mo and 1 Si; Si to 2 Mo and 2 Si; H to 1 Mo"}, "top": {"eV_against_the_top_on_the_structures_mesh": 0.0, "parting_Mo1–Cl6_Å": 3.16, "forming_Cl6–Si7_Å": 2.6, "bonded": "Mo to 2 Mo and 2 Si; Cl to 1 Si; Cl to 1 Mo (×3); Si to 2 Mo and 2 Si; H to 1 Mo"}, "after": {"eV_against_the_top_on_the_structures_mesh": -0.65, "parting_Mo1–Cl6_Å": 4.56, "forming_Cl6–Si7_Å": 2.22, "bonded": "Mo to 2 Mo and 2 Si; Cl to 1 Mo (×3); Si to 1 Mo; H to 1 Mo"}}, "at_the_top": {"bonds_to_the_slab_Å": {"Mo1–Si(s)": [2.49, 2.82], "Mo1–Mo(s)": [3.07, 3.09], "Cl2–Si(s)": [2.26], "Cl3–Mo(s)": [2.47], "Cl5–Mo(s)": [2.46], "Cl6–Mo(s)": [2.57], "Si7–Mo(s)": [2.62, 2.72], "Si7–Si(s)": [2.75, 2.78], "H9–Mo(s)": [1.84]}, "own_bonds_Å": {"Mo1–Cl2": 2.48, "Mo1–Cl3": 2.42, "Mo1–Cl4": 2.35, "Mo1–Cl5": 2.56, "Cl6–Si7": 2.6, "Si7–H8": 1.5, "Si7–H9": 1.64, "Si7–H10": 1.5}, "bader_charge_e": -1.55, "bader_charges_e": {"Mo1": 1.11, "Cl2": -0.6, "Cl3": -0.52, "Cl4": -0.47, "Cl5": -0.52, "Cl6": -0.55, "Si7": 1.79}, "work_function_eV": {"clean": 4.7, "with_it": 5.47}, "d_band_centre_of_the_bonded_atoms_when_clean_eV": -0.3, "largest_move_of_a_slab_atom_Å": 0.22, "wavenumbers_cm-1": "143i 53 70 76 79 110 118 134 144 155 163 179 205 221 230 251 267 272 274 289 324 465 510 676 701 895 1429 1500 2079 2101", "structure_Å": "Mo1 0.00 0.00 1.48; Cl2 1.05 -2.11 2.27; Cl3 -2.09 -1.08 2.03; Cl4 -0.07 0.56 3.76; Cl5 2.41 0.74 1.91; Cl6 -1.33 2.83 1.90; Si7 -1.61 5.41 1.70; H8 -2.83 5.22 2.55; H9 -2.01 6.95 1.29; H10 -0.46 5.67 2.62; Mo(s) 0.49 -0.27 -1.55; Mo(s) -1.94 -1.51 -0.40; Si(s) 0.47 1.97 0.03; Si(s) 0.47 -2.42 0.11; Mo(s) 2.86 0.97 -0.50; Mo(s) -1.22 3.93 -0.42; Mo(s) -1.94 6.91 -0.55; Si(s) -3.62 4.74 -0.05; Si(s) 0.47 6.00 -0.04"}}, "run_times": ["a search for a fragment's poses with the learned potential PET-MAD (78 atoms): 893 s on 16 vCPUs (AMD EPYC).", "a search for a step's saddles with the learned potential PET-MAD (82 atoms): 1,738 s on 16 vCPUs (AMD EPYC).", "rev-vdW-DF2 search for a saddle and its ends in our DFT code, with the learned potential PET-MAD choosing the steps, 2 runs (82 atoms): 498 to 961 s each on 16 vCPUs (AMD EPYC).", "rev-vdW-DF2 relaxation of a slab in our DFT code (72 atoms): 31 s on 16 vCPUs (AMD EPYC).", "rev-vdW-DF2 single point on a slab in our DFT code, with a search for lower electronic states, 3 runs (72 to 82 atoms): 15 to 424 s each on 16 vCPUs (AMD EPYC).", "r²SCAN+rVV10 single point on a slab in our DFT code, with a search for lower electronic states, 2 runs (72 to 82 atoms): 108 to 181 s each on 16 vCPUs (AMD EPYC).", "optB88-vdW single point on a slab in our DFT code, with a search for lower electronic states, 2 runs (72 to 82 atoms): 43 to 87 s each on 16 vCPUs (AMD EPYC).", "RPBE single point on a slab in our DFT code, with a search for lower electronic states, 2 runs (72 to 82 atoms): 35 to 62 s each on 16 vCPUs (AMD EPYC).", "searches for saddles and their ends with a learned potential, and not DFT (82 atoms): 41 s on one shared H100.", "rev-vdW-DF2 force constants of an adsorbate by finite differences in our DFT code, 2 runs (82 atoms): 556 to 573 s each on 16 vCPUs (AMD EPYC)."]}